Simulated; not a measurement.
{"formula": "Rb2SrRu2O7", "space_group": "I4/mmm", "property": "relaxed structure and formation energy", "method": {"name": "r²SCAN", "program": "dft", "known_error": "On oxides and halides in our tests, it missed measured formation enthalpies by 0.07 eV per atom and volumes by 1% on average. Its competing phases and elements may have used any of our builds. Put on one zero, their energies agreed within 0.13 meV per atom in nine of ten, but about one magnetic run in fifty ended in another state."}, "notes": ["A learned potential took the relaxation's first steps, and DFT finished it. No distortion of lower symmetry was looked for, except any that an order of spins or orbitals brings, so the crystal may be unstable against one.", "The hull is built from a list of measured and predicted phases of these elements, in the same method. Most of those were relaxed by a learned potential and then loosely by DFT, which in a few left the potential's cell as it was.", "In our tests the cohesive energies of 22 transition metals missed by 0.4 eV per atom on average, and a compound carries its elements' errors in proportion.", "A label such as O1 counts that element's sites, in the structure's order.", "The formation energy is relative to bcc Rb, fcc Sr (ferromagnetic in r²SCAN, unlike the real metal; the moments lower that metal by about 8 meV per Sr atom), hcp Ru and O₂ molecules.", "Our list of phases has no other structure of this formula, so none was compared.", "Its gap is called direct or indirect in the zone of the magnetic cell, which is twice as large as the crystal's primitive cell and folds its bands.", "The calculation leaves out spin–orbit coupling, which is strong on Ru, and can change or remove the moments, and with them the order and any gap.", "r²SCAN can choose the wrong magnetic order, or give one to a crystal that really has none."], "caution": "Some of these results are doubtful; see the notes after them.", "values": {"formation_energy_eV_per_atom": -1.714, "energy_above_hull_meV_per_atom": 2, "cohesive_energy_eV_per_atom": 4.69, "band_gap_eV": 0.51, "gap_is_direct": true, "least_direct_gap_eV": 0.51, "density_g_per_cm3": 5.61, "volume_Å3_per_atom": 14.12, "magnetic_order": "antiferromagnetic", "kind_of_order_is_decided_in_this_method": true, "net_moment_μB_per_formula_unit": 0.0, "dimensions_of_bonding": 3, "is_polar": false, "nearest_neighbours_Å": {"Ru–O": 1.84, "Sr–O": 2.71, "Rb–O": 2.79}, "neighbours": {"Rb": "9 O (4 at 2.79, 1 at 2.99 and 4 at 3.02 Å)", "Sr": "12 O (8 at 2.71 and 4 at 2.77 Å) [SrO₁₂ cuboctahedron]", "Ru": "6 O (1 at 1.84, 4 at 1.97 and 1 at 2.02 Å) [RuO₆ octahedron, uneven bonds, angles 85 to 95°]", "O1": "2 Ru at 2.02 Å (180° apart) and 4 Sr at 2.77 Å", "O2": "1 Ru at 1.84 Å and 5 Rb (4 at 2.79 and 1 at 2.99 Å)", "O3": "2 Ru at 1.97 Å (171° apart), 2 Sr at 2.71 Å and 2 Rb at 3.02 Å"}, "shortest_distances_of_other_pairs_Å": {"Sr–Ru": 3.43, "Rb–Ru": 3.51, "Rb–Rb": 3.85, "Sr–Sr": 3.92, "Ru–Ru": 3.92}, "lowest_mixture_of_other_formulas": [{"formula": "Rb2RuO4", "space_group": "Pnma", "share_of_atoms": 0.583, "formation_energy_eV_per_atom": -1.476, "structure_is_from": "the Materials Project"}, {"formula": "SrRuO3", "space_group": "Pnma", "share_of_atoms": 0.417, "formation_energy_eV_per_atom": -2.052, "structure_is_from": "the Materials Project"}], "energy_above_that_mixture_meV_per_atom": 2}, "structure": {"cell": {"a": 3.922, "c": 22.034}, "sites": [["Rb", "4e", 0, 0, 0.1892], ["Sr", "2a", 0, 0, 0], ["Ru", "4e", 0, 0, 0.4081], ["O", "2b", 0, 0, 0.5], ["O", "4e", 0, 0, 0.3248], ["O", "8g", 0, 0.5, 0.0849]], "relaxed_in": "r²SCAN", "before_relaxation": {"source": "a calculated one from the Alexandria database", "space_group": "I4/mmm", "cell": {"a": 3.986, "c": 22.368}, "sites": [["Rb", "4e", 0, 0, 0.1871], ["Sr", "2a", 0, 0, 0], ["Ru", "4e", 0, 0, 0.408], ["O", "2b", 0, 0, 0.5], ["O", "4e", 0, 0, 0.3248], ["O", "8g", 0, 0.5, 0.0837]]}}, "notes_on_the_results": {"notes": ["Through its 12 O, Sr shares faces with 4 Sr and 8 Ru, and corners with 4 Sr. Through its 6 O, Ru shares faces with 4 Sr, and corners with 5 Ru (Ru–O–Ru 171 to 180°). That count leaves out Rb.", "Without a U, the gap in r²SCAN of a compound with moments on an open d shell can be several times too narrow."]}, "run_times": {"relaxation_and_ground_state": ["The learned potential PET-MAD, first guess at the structure, which DFT may not use (12 atoms): 11 s on 4 vCPUs (AMD EPYC).", "r²SCAN single point, 7 runs: from 6 s (12 atoms, 144 k-points, light settings) to 22 s (12 atoms, 200 k-points, spin-polarised, light settings) on 4 vCPUs (Intel Xeon), summing to 1.8 min.", "r²SCAN single point, 6 runs (spin-polarised): from 7 s (24 atoms, 72 k-points, light settings) to 39 s (12 atoms, 675 k-points) on 16 vCPUs (Intel Xeon), summing to 97 s.", "r²SCAN relaxation, 2 runs (spin-polarised, 6 steps): 17 s (12 atoms, 256 k-points) and 22 s (24 atoms, 64 k-points) on 16 vCPUs (Intel Xeon).", "r²SCAN single point with band energies, 2 runs (24 atoms, 128 k-points, spin-polarised): 25 s (bands at 8 k-points) and 38 s (bands at 77 k-points) on 16 vCPUs (Intel Xeon).", "Together these used 61 vCPU-minutes."]}}